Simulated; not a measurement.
{"formula": "FeBO3", "space_group": "R-3c", "property": "relaxed structure and ground state", "method": {"name": "r²SCAN", "program": "dft", "in_general": "The crystal is relaxed with density functional theory in a plane-wave PAW code, using r²SCAN, a meta-GGA functional, with spin. DFT starts from a learned potential's guess (PET-MAD or PET-OMat) where that lies near the starting structure, and from the starting structure too where the guess goes far. A few collinear magnetic orders are tried wherever a moment survives, and the relaxation keeps the starting symmetry unless such an order lowers it. All this is at 0 K, for perfectly ordered crystals, without zero-point energy, spin–orbit coupling, a Hubbard U or long-range dispersion forces."}, "structure": {"cell": {"a": 4.624, "c": 14.487}, "sites": [["Fe", "6b", 0, 0, 0], ["B", "6a", 0, 0, 0.25], ["O", "18e", 0.2979, 0, 0.25]], "relaxed_in": "r²SCAN", "starting_structure": "a measured one from the Crystallography Open Database", "before_relaxation": {"space_group": "R-3c", "cell": {"a": 4.626, "c": 14.493}, "sites": [["Fe", "6b", 0, 0, 0], ["B", "6a", 0, 0, 0.25], ["O", "18e", 0.2981, 0, 0.25]]}}, "values": {"volume_Å3_per_atom": 8.94, "density_g_per_cm3": 4.26, "formation_energy_eV_per_atom": -2.115, "cohesive_energy_eV_per_atom": 5.99, "band_gap_eV": 1.77, "least_direct_gap_eV": 1.77, "magnetic_order": "antiferromagnetic", "net_spin_moment_μB_per_formula_unit": 0.0, "largest_atomic_spin_moment_μB": 3.94}, "measured": ["Measured at an unlisted temperature: a = 4.626 Å and c = 14.493 Å (Diehl, Solid State Communications, 1975; COD 1511131). The relaxed volume is 0.1% smaller. In the measured cell, the relaxed fractional coordinates put every atom within 0.01 Å of its measured place."], "notes_on_the_results": {"notes": ["Relaxed FeBO₃: space group R-3c, 10 atoms in the primitive cell, 8.94 Å³ per atom, 4.26 g/cm³", "Neighbours: Fe has 6 O at 2.03 Å [FeO₆ octahedron]. B has 3 O at 1.38 Å. O has 1 B at 1.38 Å and 2 Fe at 2.03 Å. The shortest Fe–Fe distance is 3.60 Å.", "Formation energy: −2.115 eV per atom, from ferromagnetic bcc Fe (space group Im-3m), α-rhombohedral B (space group R-3m) and O₂ molecules.", "Magnetism: antiferromagnetic, with no net moment. Spins are opposed in all of the Fe–Fe pairs at 3.60 Å and in none at 4.62 Å. The spins form alternating (001) layers, 2.4 Å apart. The moments within atomic spheres, whose radii are about 0.4 of each atom's shortest bond and so grow with it, are Fe ±3.94 μB.", "This is the lowest state found from seven collinear starts. On the structure relaxed from parallel spins, rougher runs with fewer k-points give the states these energies in meV per Fe, by the share of Fe–Fe pairs that are opposed: this order (all at 3.61 Å and none at 4.64 Å), −160; 2/3 at 3.61 Å and 2/3 at 4.64 Å, −107; half at 3.61 Å and 2/3 at 4.64 Å, −91; half at 3.61 Å and none at 4.64 Å, −86; parallel, 0. With each relaxed and with the full k-points, this state lies 165 meV per Fe below parallel spins. The list leaves out further states, from −68 up.", "Band gap (r²SCAN): 1.77 eV, direct, at the zone-boundary point k = (0.5, 0, 0.5). Here k is in the reciprocal axes of the conventional cell."]}, "run_times": {"this_calculation": ["r²SCAN single point, 9 runs: from 3 s (10 atoms, 162 k-points, light settings) to 36 s (10 atoms, 448 k-points, spin-polarised) on 4 vCPUs, summing to 92 s.", "r²SCAN single point, 3 runs (20 atoms, 100 k-points, spin-polarised, light settings): 4 to 5 s each on 16 vCPUs (AMD EPYC), summing to 13 s.", "r²SCAN relaxation (10 atoms, 200 k-points, spin-polarised, 7 steps): 9 s on 16 vCPUs (AMD EPYC).", "r²SCAN relaxation (10 atoms, 100 k-points, spin-polarised, 6 steps): 9 s on 4 vCPUs (Intel Xeon).", "r²SCAN single point with band energies, 2 runs (10 atoms, 448 k-points, spin-polarised): 4 s (bands at 48 k-points) and 8 s (bands at 139 k-points) on 16 vCPUs.", "Together these used 16 vCPU-minutes."]}}